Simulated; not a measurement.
{"material": "amorphous MgSiO₃ on Ge₇Sn", "family": "amorphous insulators on silicon, germanium and other cubic channels", "design": {"channel": "Ge7Sn", "host": "Mg", "guest": "Si", "share": 0.5, "nitrogen": 0}, "what": "one periodic stack of amorphous MgSiO₃ and Ge₇Sn(001), with two interfaces", "formula": "Mg31Sn12Ge76O109Si31", "method": "A stack is periodic, with two abrupt interfaces on Ge₇Sn(001), and has no native oxide, interlayer, hydrogen or fixed charge. The insulator has just enough extra anions to take the electrons of the faces' cut bonds. The channel is an unstrained, ordered cell of eight atoms, and not a random alloy. The insulator was melted and quenched between the faces by the learned potential PET-MAD, with every mass set to 25 u, under restraints that keep the channel whole, its back bonds free of anions, the anions apart and the film unpolarised. Then r²SCAN relaxed it for up to about eight steps at one k-point, with the channel's inner planes held, and lined up the two sides by the potentials at their atoms. The insulator's edges are medians over 6 cells of the glass alone, which PET-MAD quenched and r²SCAN relaxed. They are from PBE0 with 1/ε∞ of exact exchange, in one snapshot of PET-MAD's zero-point and 300 K vibrations. The channel's edges are HSE06's at r²SCAN's lattice, with the valence edge raised as spin–orbit coupling raises r²SCAN's. The code is our DFT code, but for the channel's lattice and spin–orbit shift and the glass's ε∞, which are VASP's.", "check_against_measurements": {"summary": "This method failed its check, against internal photoemission from one group on 12 channels and photoemission from seven groups on silicon. Between channels, a change in the insulator's conduction edge over the channel's valence edge was 0.68 eV off (root mean square), where 0.5 was allowed and predicting no change gives 0.70. A change of insulator was 0.69 eV off for electrons, against 0.64, and 0.87 for holes, against 0.92. Without silica, both were about twice as far off as predicting no change. Against internal photoemission, the conduction edges of insulators other than silica lay 0.5 eV too low on silicon, on average, and 0.5 eV too high on germanium. Barriers for holes were 0.7 eV too high on average, and Al₂O₃'s and HfO₂'s on silicon 0.9 to 2.3 eV too high. Nine of the alloy channels weren't compared, SiGe among them. The channel's gap, which the barrier for electrons subtracts, is unchecked, as are the density, the permittivity and the bonds.", "properties": {}}, "caveats": ["The potential feels no long-range field, and it sets where the ions near the interface end up, and so the interface's dipole. Melting eight pairs again in r²SCAN moved their mean barriers by up to 0.7 eV, and the standard errors leave that out.", "A stack has a gap if r²SCAN gives it over 0.3 eV at its one k-point. The others are averaged in, and the mean is unsound if they are the majority.", "By our own rule, a cell is partly crystallised if its cations' strongest Bragg peak is over half a perfect crystal's. Glassy ones have 0.15 to 0.4 of it, and some lie between.", "The hybrid's gaps of these glasses can miss those of real films by about 2 eV either way. Silica's is 9.9 eV against a measured 8.9 (Afanas'ev and Stesmans, 2000)."], "caution": "Some of these results are doubtful; see the notes after them.", "this_stack": {"electron_barrier_ev": 3.947, "hole_barrier_ev": 3.895, "r2scan_gap_at_one_k_point_ev": 0.235}, "mean_of_all_stacks": {"electron_barrier_ev": 3.908, "hole_barrier_ev": 3.934, "percent_with_a_gap": 70.0}, "partly_crystallised": false, "strongest_bragg_peak_of_the_cations": 0.191, "mean_atom_of_the_channel_faces": {"bonds_to_insulator_anions": 2.125, "bonds_to_insulator_cations": 0.062, "bonds_along_the_face": 0.0, "share_with_under_four_bonds": 0.188}, "largest_force_left_ev_angstrom": 0.381, "quench_ps": 13.8, "structure_from_learned_potential": {"lattice_angstrom": [[11.592, 0.0, 0.0], [0.0, 11.592, 0.0], [0.0, 0.0, 33.616]], "sites_fractional": [["Ge", 0.047, 0.0299, 0.4304], ["Ge", 0.235, 0.2522, 0.4334], ["Ge", 0.0481, 0.5544, 0.4417], ["Ge", 0.2651, 0.749, 0.4666], ["Ge", 0.5349, 0.0234, 0.437], ["Ge", 0.6576, 0.2587, 0.4763], ["Ge", 0.5476, 0.4979, 0.4288], ["Ge", 0.7403, 0.7282, 0.4352], ["Ge", 0.1262, 0.3879, 0.3914], ["Sn", 0.3795, 0.129, 0.3902], ["Ge", 0.1498, 0.8744, 0.3878], ["Sn", 0.3695, 0.6379, 0.3983], ["Ge", 0.6644, 0.3562, 0.3858], ["Sn", 0.8468, 0.1575, 0.4], ["Ge", 0.6299, 0.873, 0.3927], ["Sn", 0.8906, 0.6259, 0.3883], ["Ge", 0.9976, 0.2571, 0.348], ["Ge", 0.2533, 0.002, 0.3431], ["Ge", 0.0126, 0.7649, 0.3447], ["Ge", 0.2536, 0.5044, 0.3472], ["Ge", 0.5117, 0.2582, 0.3455], ["Ge", 0.7531, 0.0027, 0.3488], ["Ge", 0.5028, 0.7533, 0.3478], ["Ge", 0.7545, 0.5008, 0.3432], ["Ge", 0.125, 0.125, 0.3032], ["Ge", 0.375, 0.375, 0.3032], ["Ge", 0.125, 0.625, 0.3032], ["Ge", 0.375, 0.875, 0.3032], ["Ge", 0.625, 0.125, 0.3032], ["Ge", 0.875, 0.375, 0.3032], ["Ge", 0.625, 0.625, 0.3032], ["Ge", 0.875, 0.875, 0.3032], ["Ge", 0.0041, 0.9959, 0.2615], ["Ge", 0.2459, 0.2541, 0.2615], ["Ge", 0.0041, 0.4959, 0.2615], ["Ge", 0.2459, 0.7541, 0.2615], ["Ge", 0.5041, 0.9959, 0.2615], ["Ge", 0.7459, 0.2541, 0.2615], ["Ge", 0.5041, 0.4959, 0.2615], ["Ge", 0.7459, 0.7541, 0.2615], ["Ge", 0.125, 0.375, 0.2169], ["Sn", 0.375, 0.125, 0.2169], ["Ge", 0.125, 0.875, 0.2169], ["Sn", 0.375, 0.625, 0.2169], ["Ge", 0.625, 0.375, 0.2169], ["Sn", 0.875, 0.125, 0.2169], ["Ge", 0.625, 0.875, 0.2169], ["Sn", 0.875, 0.625, 0.2169], ["Ge", 0.0041, 0.2541, 0.1724], ["Ge", 0.2459, 0.9959, 0.1724], ["Ge", 0.0041, 0.7541, 0.1724], ["Ge", 0.2459, 0.4959, 0.1724], ["Ge", 0.5041, 0.2541, 0.1724], ["Ge", 0.7459, 0.9959, 0.1724], ["Ge", 0.5041, 0.7541, 0.1724], ["Ge", 0.7459, 0.4959, 0.1724], ["Ge", 0.125, 0.125, 0.1307], ["Ge", 0.375, 0.375, 0.1307], ["Ge", 0.125, 0.625, 0.1307], ["Ge", 0.375, 0.875, 0.1307], ["Ge", 0.625, 0.125, 0.1307], ["Ge", 0.875, 0.375, 0.1307], ["Ge", 0.625, 0.625, 0.1307], ["Ge", 0.875, 0.875, 0.1307], ["Ge", 0.9964, 0.9958, 0.0882], ["Ge", 0.2571, 0.2429, 0.0925], ["Ge", 0.0082, 0.491, 0.0902], ["Ge", 0.2455, 0.7501, 0.0878], ["Ge", 0.5158, 0.9838, 0.089], ["Ge", 0.7489, 0.2482, 0.0868], ["Ge", 0.5049, 0.4933, 0.087], ["Ge", 0.7507, 0.7475, 0.0905], ["Ge", 0.1325, 0.36, 0.052], ["Sn", 0.3927, 0.121, 0.0478], ["Ge", 0.1162, 0.8677, 0.0457], ["Sn", 0.366, 0.615, 0.0419], ["Ge", 0.6343, 0.3732, 0.0418], ["Sn", 0.8568, 0.1022, 0.0391], ["Ge", 0.6298, 0.8568, 0.0438], ["Sn", 0.8998, 0.6392, 0.0468], ["Ge", 0.0305, 0.2185, 0.0118], ["Ge", 0.2302, 0.0131, 0.0102], ["Ge", 0.0086, 0.7775, 0.9871], ["Ge", 0.2698, 0.4418, 0.0044], ["Ge", 0.5032, 0.2548, 0.9978], ["Ge", 0.7625, 0.9385, 0.9917], ["Ge", 0.5195, 0.7181, 0.9992], ["Ge", 0.7432, 0.5276, 0.0055], ["O", 0.0701, 0.2085, 0.9004], ["Mg", 0.5875, 0.842, 0.9197], ["Si", 0.9759, 0.9857, 0.6669], ["O", 0.3201, 0.6205, 0.4919], ["O", 0.652, 0.6047, 0.4517], ["Mg", 0.2174, 0.7811, 0.8432], ["Si", 0.822, 0.8499, 0.6125], ["Si", 0.5418, 0.0892, 0.5249], ["Mg", 0.2312, 0.1372, 0.561], ["Mg", 0.6965, 0.4004, 0.661], ["Mg", 0.0869, 0.3808, 0.9229], ["Mg", 0.6885, 0.5023, 0.4994], ["O", 0.3922, 0.3564, 0.9826], ["Mg", 0.1936, 0.869, 0.7207], ["Mg", 0.4071, 0.0601, 0.9338], ["O", 0.4046, 0.4808, 0.8903], ["O", 0.7779, 0.9599, 0.5867], ["O", 0.1141, 0.693, 0.4534], ["O", 0.5482, 0.4024, 0.6322], ["Si", 0.2786, 0.4881, 0.8597], ["O", 0.1573, 0.0048, 0.9012], ["Si", 0.9402, 0.4682, 0.5243], ["Mg", 0.5597, 0.5228, 0.5927], ["O", 0.2789, 0.432, 0.8151], ["O", 0.0232, 0.9396, 0.4723], ["Si", 0.0512, 0.4199, 0.6407], ["O", 0.3421, 0.3426, 0.6912], ["Mg", 0.6277, 0.1178, 0.6723], ["O", 0.1342, 0.3849, 0.6045], ["Si", 0.4207, 0.0374, 0.6066], ["Si", 0.7228, 0.2213, 0.7559], ["O", 0.051, 0.563, 0.6462], ["O", 0.1207, 0.7105, 0.706], ["O", 0.3009, 0.3317, 0.469], ["O", 0.1153, 0.3764, 0.6809], ["O", 0.7862, 0.5078, 0.8527], ["O", 0.4344, 0.8948, 0.6098], ["Mg", 0.0526, 0.6257, 0.7501], ["O", 0.0059, 0.8419, 0.5378], ["O", 0.0037, 0.6339, 0.9658], ["O", 0.4473, 0.0735, 0.56], ["O", 0.6486, 0.2791, 0.792], ["O", 0.743, 0.7331, 0.7217], ["O", 0.8621, 0.6691, 0.9042], ["O", 0.5848, 0.9602, 0.6952], ["O", 0.4369, 0.0854, 0.7963], ["O", 0.982, 0.5689, 0.4916], ["Si", 0.3788, 0.9639, 0.7825], ["Si", 0.9138, 0.5747, 0.935], ["O", 0.507, 0.6763, 0.615], ["Mg", 0.696, 0.4375, 0.8046], ["O", 0.8845, 0.9702, 0.704], ["Mg", 0.3893, 0.6832, 0.9012], ["Mg", 0.8963, 0.0101, 0.7598], ["Si", 0.1942, 0.3714, 0.7811], ["Si", 0.4899, 0.8914, 0.8522], ["O", 0.2048, 0.4386, 0.9583], ["O", 0.911, 0.5343, 0.5668], ["O", 0.8055, 0.5028, 0.9569], ["O", 0.6262, 0.6124, 0.9888], ["Si", 0.1532, 0.6475, 0.6644], ["O", 0.6801, 0.9449, 0.9495], ["Mg", 0.3862, 0.6829, 0.6569], ["O", 0.9445, 0.0494, 0.9417], ["Mg", 0.3625, 0.2243, 0.8191], ["O", 0.7469, 0.0864, 0.7729], ["O", 0.9436, 0.8901, 0.6324], ["Si", 0.1904, 0.1381, 0.8884], ["O", 0.1978, 0.4632, 0.7441], ["Si", 0.2053, 0.8958, 0.9279], ["O", 0.5111, 0.757, 0.8667], ["O", 0.2558, 0.2507, 0.7735], ["Mg", 0.9831, 0.9402, 0.8975], ["O", 0.8675, 0.8299, 0.98], ["Mg", 0.2368, 0.9124, 0.6404], ["O", 0.3642, 0.7215, 0.5601], ["Mg", 0.7391, 0.8793, 0.699], ["O", 0.2823, 0.0549, 0.6103], ["Si", 0.001, 0.7882, 0.8155], ["Si", 0.5203, 0.4129, 0.8699], ["O", 0.4825, 0.9654, 0.8936], ["O", 0.1161, 0.0502, 0.5383], ["O", 0.2686, 0.3015, 0.5506], ["O", 0.852, 0.2881, 0.7574], ["O", 0.8582, 0.1784, 0.5828], ["O", 0.2469, 0.9724, 0.7666], ["O", 0.0096, 0.129, 0.7759], ["Mg", 0.4093, 0.3563, 0.5115], ["O", 0.5746, 0.8205, 0.5532], ["O", 0.8898, 0.0376, 0.5233], ["O", 0.8021, 0.7659, 0.4818], ["O", 0.7319, 0.8143, 0.6459], ["O", 0.6752, 0.0954, 0.5395], ["Mg", 0.6068, 0.6554, 0.8223], ["O", 0.6396, 0.1369, 0.4399], ["O", 0.289, 0.9557, 0.9625], ["O", 0.518, 0.9958, 0.4895], ["Mg", 0.3256, 0.3468, 0.9256], ["O", 0.5215, 0.2203, 0.5081], ["O", 0.2627, 0.5547, 0.676], ["Si", 0.8738, 0.216, 0.6295], ["O", 0.5509, 0.4178, 0.4749], ["Si", 0.1735, 0.4015, 0.5585], ["Si", 0.2382, 0.4261, 0.6973], ["Mg", 0.7146, 0.7698, 0.5322], ["Si", 0.4764, 0.8725, 0.7048], ["O", 0.1122, 0.7497, 0.7888], ["O", 0.2953, 0.1787, 0.9167], ["O", 0.9313, 0.3473, 0.6357], ["Si", 0.3423, 0.5959, 0.539], ["O", 0.206, 0.3967, 0.8842], ["O", 0.5203, 0.1775, 0.9521], ["O", 0.9008, 0.5748, 0.7461], ["O", 0.8242, 0.7396, 0.5811], ["Si", 0.8323, 0.6392, 0.8566], ["O", 0.7471, 0.2277, 0.6477], ["Si", 0.803, 0.071, 0.5583], ["O", 0.9063, 0.8735, 0.795], ["Mg", 0.5869, 0.2123, 0.8998], ["Mg", 0.9795, 0.7537, 0.491], ["O", 0.6225, 0.38, 0.9012], ["O", 0.3431, 0.8928, 0.6888], ["Si", 0.4773, 0.7798, 0.5826], ["O", 0.6932, 0.5952, 0.5473], ["Si", 0.7673, 0.6024, 0.737], ["O", 0.8264, 0.4126, 0.507], ["Mg", 0.7679, 0.8976, 0.8292], ["O", 0.4802, 0.7465, 0.9495], ["O", 0.2211, 0.1429, 0.8423], ["O", 0.9826, 0.2777, 0.964], ["O", 0.5546, 0.4953, 0.8342], ["O", 0.2757, 0.8094, 0.9013], ["O", 0.9588, 0.4683, 0.909], ["O", 0.8889, 0.2347, 0.8315], ["O", 0.2259, 0.7383, 0.6382], ["O", 0.7372, 0.7383, 0.8471], ["O", 0.1447, 0.1299, 0.9924], ["Mg", 0.171, 0.11, 0.7862], ["O", 0.1367, 0.1416, 0.4505], ["O", 0.6817, 0.148, 0.8595], ["Si", 0.9577, 0.1788, 0.9297], ["O", 0.269, 0.6246, 0.8596], ["O", 0.6533, 0.2236, 0.7156], ["O", 0.058, 0.3487, 0.7932], ["O", 0.507, 0.7407, 0.6924], ["O", 0.0579, 0.8453, 0.8553], ["O", 0.9573, 0.1178, 0.6498], ["O", 0.0552, 0.39, 0.5319], ["O", 0.4458, 0.503, 0.5463], ["O", 0.1085, 0.9596, 0.6794], ["O", 0.3684, 0.8879, 0.8257], ["O", 0.4581, 0.8844, 0.7542], ["O", 0.8434, 0.2257, 0.9044], ["O", 0.0837, 0.8463, 0.9452], ["Mg", 0.6053, 0.1042, 0.8084], ["Mg", 0.7931, 0.4053, 0.8999], ["Si", 0.794, 0.5984, 0.5819], ["O", 0.6012, 0.9343, 0.8274], ["Si", 0.0171, 0.9708, 0.5216], ["Si", 0.8193, 0.1482, 0.8614], ["O", 0.8637, 0.0164, 0.8624], ["O", 0.6902, 0.5838, 0.778], ["O", 0.9441, 0.6647, 0.8294], ["O", 0.2244, 0.532, 0.5548], ["Mg", 0.4423, 0.2926, 0.6502], ["O", 0.4883, 0.1241, 0.6367], ["Mg", 0.6591, 0.6685, 0.6684], ["O", 0.7102, 0.5237, 0.7011], ["O", 0.7316, 0.5541, 0.6214], ["O", 0.4644, 0.2844, 0.8618], ["Si", 0.954, 0.2525, 0.7884]]}, "structure_after_r2scan": {"lattice_angstrom": [[11.592, 0.0, 0.0], [0.0, 11.592, 0.0], [0.0, 0.0, 33.616]], "sites_fractional": [["Ge", 0.0318, 0.0446, 0.4288], ["Ge", 0.2175, 0.2672, 0.4316], ["Ge", 0.0778, 0.5693, 0.4585], ["Ge", 0.2659, 0.756, 0.4685], ["Ge", 0.525, 0.0329, 0.4372], ["Ge", 0.6389, 0.2629, 0.4813], ["Ge", 0.5463, 0.4939, 0.4268], ["Ge", 0.7407, 0.7261, 0.4341], ["Ge", 0.1173, 0.3819, 0.3805], ["Sn", 0.37, 0.1381, 0.3894], ["Ge", 0.1355, 0.8842, 0.3888], ["Sn", 0.3678, 0.6328, 0.3988], ["Ge", 0.6628, 0.3542, 0.3855], ["Sn", 0.8411, 0.1634, 0.3966], ["Ge", 0.6259, 0.8769, 0.3915], ["Sn", 0.9009, 0.6116, 0.39], ["Ge", 0.993, 0.248, 0.3443], ["Ge", 0.2517, 0.0013, 0.3433], ["Ge", 0.0123, 0.761, 0.3456], ["Ge", 0.2542, 0.5055, 0.3453], ["Ge", 0.5104, 0.2585, 0.3447], ["Ge", 0.751, 0.0025, 0.3478], ["Ge", 0.5001, 0.7513, 0.3478], ["Ge", 0.7548, 0.4995, 0.3435], ["Ge", 0.125, 0.125, 0.3032], ["Ge", 0.375, 0.375, 0.3032], ["Ge", 0.125, 0.625, 0.3032], ["Ge", 0.375, 0.875, 0.3032], ["Ge", 0.625, 0.125, 0.3032], ["Ge", 0.875, 0.375, 0.3032], ["Ge", 0.625, 0.625, 0.3032], ["Ge", 0.875, 0.875, 0.3032], ["Ge", 0.0041, 0.9959, 0.2615], ["Ge", 0.2459, 0.2541, 0.2615], ["Ge", 0.0041, 0.4959, 0.2615], ["Ge", 0.2459, 0.7541, 0.2615], ["Ge", 0.5041, 0.9959, 0.2615], ["Ge", 0.7459, 0.2541, 0.2615], ["Ge", 0.5041, 0.4959, 0.2615], ["Ge", 0.7459, 0.7541, 0.2615], ["Ge", 0.125, 0.375, 0.2169], ["Sn", 0.375, 0.125, 0.2169], ["Ge", 0.125, 0.875, 0.2169], ["Sn", 0.375, 0.625, 0.2169], ["Ge", 0.625, 0.375, 0.2169], ["Sn", 0.875, 0.125, 0.2169], ["Ge", 0.625, 0.875, 0.2169], ["Sn", 0.875, 0.625, 0.2169], ["Ge", 0.0041, 0.2541, 0.1724], ["Ge", 0.2459, 0.9959, 0.1724], ["Ge", 0.0041, 0.7541, 0.1724], ["Ge", 0.2459, 0.4959, 0.1724], ["Ge", 0.5041, 0.2541, 0.1724], ["Ge", 0.7459, 0.9959, 0.1724], ["Ge", 0.5041, 0.7541, 0.1724], ["Ge", 0.7459, 0.4959, 0.1724], ["Ge", 0.125, 0.125, 0.1307], ["Ge", 0.375, 0.375, 0.1307], ["Ge", 0.125, 0.625, 0.1307], ["Ge", 0.375, 0.875, 0.1307], ["Ge", 0.625, 0.125, 0.1307], ["Ge", 0.875, 0.375, 0.1307], ["Ge", 0.625, 0.625, 0.1307], ["Ge", 0.875, 0.875, 0.1307], ["Ge", 0.9939, 0.9977, 0.0881], ["Ge", 0.2531, 0.2469, 0.0921], ["Ge", 0.0036, 0.4969, 0.0897], ["Ge", 0.2409, 0.7546, 0.0878], ["Ge", 0.5116, 0.9882, 0.0888], ["Ge", 0.7442, 0.2525, 0.086], ["Ge", 0.5035, 0.4956, 0.0868], ["Ge", 0.7488, 0.7489, 0.0897], ["Ge", 0.1261, 0.3644, 0.0519], ["Sn", 0.3897, 0.127, 0.0464], ["Ge", 0.1132, 0.8743, 0.0444], ["Sn", 0.361, 0.6183, 0.0426], ["Ge", 0.6318, 0.3809, 0.0397], ["Sn", 0.8529, 0.1064, 0.0389], ["Ge", 0.6237, 0.8596, 0.0442], ["Sn", 0.8937, 0.6404, 0.0441], ["Ge", 0.0208, 0.228, 0.011], ["Ge", 0.2203, 0.0273, 0.011], ["Ge", 0.9933, 0.7851, 0.9877], ["Ge", 0.2574, 0.4517, 0.0044], ["Ge", 0.4909, 0.2696, 0.9975], ["Ge", 0.7502, 0.9461, 0.9926], ["Ge", 0.5092, 0.7254, 0.9994], ["Ge", 0.7348, 0.5395, 0.0014], ["O", 0.0527, 0.2244, 0.8996], ["Mg", 0.5651, 0.8627, 0.9219], ["Si", 0.9463, 0.9944, 0.6676], ["O", 0.2846, 0.6181, 0.4947], ["O", 0.6463, 0.6063, 0.4484], ["Mg", 0.2025, 0.808, 0.8469], ["Si", 0.8007, 0.8564, 0.6112], ["Si", 0.514, 0.0933, 0.5252], ["Mg", 0.2124, 0.1444, 0.5616], ["Mg", 0.6535, 0.389, 0.6701], ["Mg", 0.0711, 0.3977, 0.9232], ["Mg", 0.6829, 0.5101, 0.4974], ["O", 0.3795, 0.3696, 0.9818], ["Mg", 0.1541, 0.8707, 0.7259], ["Mg", 0.3907, 0.0819, 0.9346], ["O", 0.3857, 0.5045, 0.8895], ["O", 0.7658, 0.9593, 0.5807], ["O", 0.1079, 0.7245, 0.456], ["O", 0.5253, 0.398, 0.632], ["Si", 0.2578, 0.5092, 0.8587], ["O", 0.1421, 0.0194, 0.9008], ["Si", 0.9318, 0.4865, 0.5257], ["Mg", 0.5381, 0.5242, 0.5955], ["O", 0.2545, 0.4542, 0.814], ["O", 0.0021, 0.9592, 0.4713], ["Si", 0.0256, 0.4226, 0.6395], ["O", 0.3123, 0.3494, 0.6871], ["Mg", 0.5957, 0.1307, 0.674], ["O", 0.1118, 0.3763, 0.605], ["Si", 0.3945, 0.0382, 0.6065], ["Si", 0.6942, 0.2487, 0.7545], ["O", 0.0279, 0.5661, 0.6402], ["O", 0.0844, 0.7134, 0.7009], ["O", 0.287, 0.3468, 0.4662], ["O", 0.0864, 0.3894, 0.6813], ["O", 0.7728, 0.5317, 0.8482], ["O", 0.4185, 0.8987, 0.6097], ["Mg", 0.0015, 0.6506, 0.7454], ["O", 0.9803, 0.8714, 0.5386], ["O", 0.9972, 0.6496, 0.9602], ["O", 0.4159, 0.0754, 0.5591], ["O", 0.6222, 0.305, 0.7911], ["O", 0.7238, 0.7417, 0.7153], ["O", 0.8615, 0.6908, 0.898], ["O", 0.552, 0.9743, 0.6956], ["O", 0.4146, 0.1046, 0.7955], ["O", 0.9842, 0.6022, 0.5013], ["Si", 0.3544, 0.9827, 0.7832], ["Si", 0.9051, 0.5947, 0.9298], ["O", 0.4823, 0.6809, 0.6159], ["Mg", 0.6727, 0.4642, 0.8024], ["O", 0.8477, 0.9866, 0.7023], ["Mg", 0.3722, 0.6984, 0.9016], ["Mg", 0.8651, 0.0374, 0.7568], ["Si", 0.1724, 0.3909, 0.7797], ["Si", 0.471, 0.9122, 0.853], ["O", 0.1911, 0.4528, 0.9584], ["O", 0.8876, 0.53, 0.5695], ["O", 0.7919, 0.5289, 0.9512], ["O", 0.6151, 0.622, 0.9866], ["Si", 0.1255, 0.6534, 0.6601], ["O", 0.6628, 0.9605, 0.9516], ["Mg", 0.3571, 0.7049, 0.6575], ["O", 0.9259, 0.0661, 0.94], ["Mg", 0.3396, 0.2434, 0.8188], ["O", 0.7151, 0.1126, 0.7689], ["O", 0.9183, 0.8959, 0.6337], ["Si", 0.1727, 0.1537, 0.8881], ["O", 0.1837, 0.4765, 0.7418], ["Si", 0.1891, 0.9136, 0.9296], ["O", 0.4929, 0.7778, 0.8671], ["O", 0.232, 0.2684, 0.7737], ["Mg", 0.9668, 0.9562, 0.8964], ["O", 0.8544, 0.8418, 0.9768], ["Mg", 0.2003, 0.9212, 0.6441], ["O", 0.3494, 0.7292, 0.5582], ["Mg", 0.7056, 0.8907, 0.6959], ["O", 0.2556, 0.0531, 0.6102], ["Si", 0.9789, 0.8202, 0.8091], ["Si", 0.5011, 0.4358, 0.869], ["O", 0.4645, 0.9855, 0.8945], ["O", 0.0896, 0.08, 0.535], ["O", 0.2548, 0.3089, 0.5507], ["O", 0.8252, 0.3107, 0.7555], ["O", 0.8271, 0.1862, 0.5826], ["O", 0.2227, 0.9901, 0.7679], ["O", 0.9833, 0.1522, 0.773], ["Mg", 0.3905, 0.3638, 0.5114], ["O", 0.5596, 0.8226, 0.5535], ["O", 0.8624, 0.0625, 0.5194], ["O", 0.7901, 0.7731, 0.4809], ["O", 0.6998, 0.8304, 0.6418], ["O", 0.6458, 0.0987, 0.5409], ["Mg", 0.5842, 0.6801, 0.8223], ["O", 0.6205, 0.1525, 0.4408], ["O", 0.2768, 0.9732, 0.9625], ["O", 0.4973, 0.0015, 0.4885], ["Mg", 0.3101, 0.3651, 0.9244], ["O", 0.4952, 0.2237, 0.5077], ["O", 0.2367, 0.5643, 0.6725], ["Si", 0.8478, 0.2203, 0.6296], ["O", 0.5436, 0.4207, 0.4742], ["Si", 0.159, 0.4068, 0.561], ["Si", 0.2131, 0.4376, 0.6952], ["Mg", 0.7031, 0.7787, 0.5326], ["Si", 0.4465, 0.8835, 0.7062], ["O", 0.0734, 0.7889, 0.7752], ["O", 0.2779, 0.1968, 0.9159], ["O", 0.9059, 0.3503, 0.6347], ["Si", 0.3235, 0.5999, 0.5413], ["O", 0.1895, 0.4161, 0.8839], ["O", 0.5074, 0.1981, 0.9507], ["O", 0.8608, 0.5744, 0.7449], ["O", 0.8124, 0.743, 0.5816], ["Si", 0.82, 0.6628, 0.8516], ["O", 0.7236, 0.223, 0.6496], ["Si", 0.7779, 0.0797, 0.5568], ["O", 0.8771, 0.9044, 0.793], ["Mg", 0.5708, 0.2358, 0.8985], ["Mg", 0.9677, 0.7787, 0.4925], ["O", 0.607, 0.4029, 0.8988], ["O", 0.3115, 0.894, 0.69], ["Si", 0.461, 0.7842, 0.5828], ["O", 0.6841, 0.6048, 0.5438], ["Si", 0.7313, 0.6139, 0.7343], ["O", 0.831, 0.4375, 0.4989], ["Mg", 0.7461, 0.9215, 0.83], ["O", 0.4638, 0.7584, 0.9503], ["O", 0.2005, 0.159, 0.8419], ["O", 0.9684, 0.2918, 0.9639], ["O", 0.5346, 0.5193, 0.8337], ["O", 0.2586, 0.8255, 0.9029], ["O", 0.9459, 0.4843, 0.9048], ["O", 0.8668, 0.2569, 0.8297], ["O", 0.197, 0.7487, 0.6352], ["O", 0.7209, 0.7598, 0.8448], ["O", 0.1332, 0.1396, 0.9909], ["Mg", 0.1445, 0.1287, 0.7858], ["O", 0.1274, 0.1518, 0.4483], ["O", 0.6637, 0.1689, 0.858], ["Si", 0.9402, 0.1958, 0.9289], ["O", 0.2481, 0.6461, 0.8581], ["O", 0.6233, 0.2582, 0.7138], ["O", 0.0341, 0.3714, 0.7905], ["O", 0.4832, 0.7544, 0.6929], ["O", 0.0422, 0.8697, 0.8491], ["O", 0.9368, 0.1232, 0.6476], ["O", 0.0466, 0.4064, 0.5314], ["O", 0.43, 0.5093, 0.5457], ["O", 0.0754, 0.9665, 0.6832], ["O", 0.3482, 0.9089, 0.8271], ["O", 0.4309, 0.8992, 0.7553], ["O", 0.8274, 0.246, 0.9033], ["O", 0.0683, 0.8653, 0.9467], ["Mg", 0.5822, 0.126, 0.8076], ["Mg", 0.7788, 0.4284, 0.8958], ["Si", 0.7735, 0.6044, 0.5817], ["O", 0.5795, 0.9563, 0.8271], ["Si", 0.9909, 0.9975, 0.5202], ["Si", 0.8016, 0.17, 0.8605], ["O", 0.8467, 0.0384, 0.8615], ["O", 0.6547, 0.6104, 0.7756], ["O", 0.9266, 0.6925, 0.8217], ["O", 0.2129, 0.5367, 0.5623], ["Mg", 0.4071, 0.2962, 0.6455], ["O", 0.4597, 0.1297, 0.6354], ["Mg", 0.6312, 0.6778, 0.6648], ["O", 0.6691, 0.5329, 0.7003], ["O", 0.7007, 0.5681, 0.6197], ["O", 0.4434, 0.3075, 0.8613], ["Si", 0.9295, 0.276, 0.786]]}, "definitions": "The barrier for holes is the channel's valence edge less the insulator's, and that for electrons is the insulator's conduction edge less the channel's. By our own rule, the glass's valence edge passes over one filled level for every 20 anions, which in oxides usually puts it 0.2 to 0.7 eV under the highest, and with nitrogen can put it further. Its conduction edge passes over up to as many empty levels that are spread over fewer than ten atoms.", "notes_on_the_results": {"caveats": ["The channel has next to no gap in this calculation, and any that the real one has would lower the barrier for electrons."]}, "run_times": ["r²SCAN and HSE06 on the channel's crystal in our DFT code (8 atoms): 55 s on 16 vCPUs (Intel Xeon).", "melt, quench and vibrations of the glass with PET-MAD, 6 runs (120 atoms): 3,242 to 4,259 s each on 4 vCPUs (AMD EPYC).", "r²SCAN relaxation of the glass in our DFT code, 6 runs (120 atoms): 161 to 710 s each on 16 vCPUs (Intel Xeon).", "levels of the glass in our DFT code, once with HSE06 and twice with dielectric-dependent PBE0, 6 runs (120 atoms): 285 to 844 s each on 16 vCPUs (AMD EPYC, Intel Xeon).", "melt and quench of the insulator on the channel with PET-MAD, 10 runs (259 atoms): 1,016 to 1,656 s each on 16 vCPUs (AMD EPYC).", "r²SCAN relaxation of the stack in our DFT code, 10 runs (259 atoms): 258 to 448 s each on 16 vCPUs (AMD EPYC, Intel Xeon)."]}